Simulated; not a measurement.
{"formula": "Cs3TeF8", "space_group": "I-42m", "property": "electric field gradients and quadrupole couplings", "method": {"name": "r²SCAN", "program": "dft", "known_error": "In our tests on 74 crystals, none a known magnet or with a U, 83 quadrupole couplings lay typically 10% from the measured ones, but small ones can be far off, and in four salts with nearly degenerate d orbitals Fe's Mössbauer splittings were mostly 1.6 to 3 times too large."}, "notes": ["The gradients are for atoms at rest. Vzz is the tensor's principal value of largest size. A coupling is the size of eQVzz/h, for the isotope's tabulated quadrupole moment Q (Stone, IAEA, INDC(NDS)-0833, 2021). A site's number counts its element's sites in the structure's order.", "Spin–orbit coupling is left out, which can move the gradients at and beside Te. In our tests it moved some heavy elements' by next to nothing, and Bi's in Bi₂Se₃ by over half.", "The gradients are those of the magnetic state, whose order, uneven filling of the orbitals or slight distortion can give a site a gradient or an asymmetry that the structure's symmetry forbids. Where it makes a site's atoms differ, the largest is given. An NQR line leaves out the hyperfine field of that order, which would split it.", "The remaining notes are on the crystal's structure and ground state.", "r²SCAN can choose the wrong magnetic order, or give one to a crystal that really has none."], "caution": "The crystal's structure or ground state is in some doubt; see the notes after the results.", "structure": {"cell": {"a": 7.211, "c": 9.209}, "sites": [["Cs", "2a", 0, 0, 0], ["Cs", "4d", 0, 0.5, 0.25], ["Te", "2b", 0, 0, 0.5], ["F", "8i", 0.1202, 0.1202, 0.3147], ["F", "8i", 0.1945, 0.1945, 0.5645]], "relaxed_in": "r²SCAN", "starting_structure": "a calculated one from the Alexandria database"}, "values": {"sites": {"Cs1": {"Vzz_1e21_V_per_m2": -8.39, "asymmetry": 0.0, "Vzz_axis": "along c", "isotope": "133Cs", "quadrupole_coupling_size_MHz": 0.696, "highest_NQR_line_MHz": 0.149}, "Cs2": {"Vzz_1e21_V_per_m2": 16.1, "asymmetry": 0.0, "Vzz_axis": "along c", "isotope": "133Cs", "quadrupole_coupling_size_MHz": 1.33, "highest_NQR_line_MHz": 0.286}, "Te": {"Vzz_1e21_V_per_m2": -3.05, "asymmetry": 0.0}, "F1": {"Vzz_1e21_V_per_m2": 13.9, "asymmetry": 0.13}, "F2": {"Vzz_1e21_V_per_m2": 14.2, "asymmetry": 0.34}}}, "ground_state": {"method": "r²SCAN", "program": "dft", "energy_above_hull_meV_per_atom": 39, "magnetic_order": "antiferromagnetic"}, "notes_on_the_results": {"notes": ["The remaining notes are on the crystal's structure and ground state.", "Another structure of this formula, one built by analogy with a form of Cs₃BiF₈, in space group P6_3mc, lies 37 meV per atom below the crystal.", "Where a spin is spread over several atoms, as here, the gap in r²SCAN was typically about half of HSE06's in our tests.", "By the formula's charges, its Te has a partly filled s shell, so in the real crystal those ions may split into two valences, and have no moments. In our tests the lowest forms of BaBiO₃, SrBiO₃ and BiO₂ had two Bi sites and no moments."]}, "run_times": {"this_property": ["r²SCAN single point with electric field gradients (24 atoms, 192 k-points, spin-polarised): 61 s on 16 vCPUs (Intel Xeon)."]}}